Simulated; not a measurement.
{"formula": "BaIn2Te2Se2", "space_group": "Cccm", "property": "large polarons", "method": {"name": "r²SCAN+rVV10, by Fröhlich's model and Feynman's solution of it, from the band masses, the Born charges and the vibrations at Γ, with the response to a field in r²SCAN", "program": "dft", "known_error": "In our tests on six simple semiconductors and halides, the electrons' coupling lay within 20% of the value that follows from measurements in five (listed by Devreese, arXiv:cond-mat/0004497) and was half of it in CuCl (whose measured phonon we took from memory), and holes, edges of d or f bands and compounds of Pb, Bi or Po weren't tested."}, "notes": ["Spin–orbit coupling is left out. Where an edge is made of the levels of In or Te or Se, other than s levels, it can change that carrier's mass severalfold, and the other values change with the mass.", "Masses are in electron masses, at the polar phonons' energy from each band edge, and α is the Fröhlich coupling. The model leaves out short-range forces, which can trap a carrier whatever its α.", "Here k is in the reciprocal vectors of the cell that is given.", "The remaining notes are on the crystal's structure and ground state.", "The gap in r²SCAN+rVV10 is typically 20 to 30% too narrow, by our tests.", "With spin–orbit coupling a gap in r²SCAN+rVV10 is usually too narrow, so it needn't be nearer the real one than the gap without."], "values": {"electron_frohlich_coupling": null, "electron_polaron_binding_meV": null, "electron_polaron_mass_m_e": null, "hole_frohlich_coupling": 1.62, "hole_polaron_binding_meV": 32, "hole_polaron_mass_m_e": 1.2, "mean_longitudinal_polar_phonon_meV": 19}, "structure": {"cell": {"a": 7.017, "b": 11.779, "c": 11.765}, "sites": [["Ba", "4a", 0, 0, 0.25], ["In", "8l", 0.009, 0.2682, 0], ["Te", "8k", 0.25, 0.25, 0.3194], ["Se", "8l", 0.2217, 0.081, 0]], "relaxed_in": "r²SCAN+rVV10", "starting_structure": "a calculated one, made by putting other elements into a structure from the Materials Project or the Crystallography Open Database and relaxing it with the learned potential PET-OMat"}, "ground_state": {"method": "r²SCAN+rVV10", "program": "dft", "energy_above_hull_meV_per_atom": 17, "magnetic_order": "none"}, "notes_on_the_results": {"notes": ["ε∞ is 6.57 and ε₀ is 10.6, and 1/ε∞ − 1/ε₀, as a mean over directions, is 0.0586. The longitudinal polar modes that screen most lie between 14 and 27 meV.", "Electrons, at the zone-boundary point k = (0, 1, 0): the conductivity mass is 0.39, and α uses ⟨√m⟩² = 0.41. Summed over the polar modes, α is 1.02, and with a mean phonon of 19 meV the length √(ħ/2mω) is 21.9 Å. The polaron is bound by 20.1 meV, and its mass is 0.47. By direction and band, the masses run from about 0.27 to 0.84 or more, so one mass stands for them only roughly. None of these numbers for the electrons counts as a value, since in r²SCAN+rVV10 another valley at a point near k = (0.54, 0.01, 0), or a flat stretch of the band, lies within 0.05 eV of their edge, and the model leaves that out.", "Holes, at a point near k = (0, 0.22, 0): the conductivity mass is 0.76, and α uses ⟨√m⟩² = 1.0. Summed over the polar modes, α is 1.62, and with a mean phonon of 19 meV the length √(ħ/2mω) is 13.8 Å. The polaron is bound by 32.2 meV, and its mass is 1.2. With the band's anisotropy, the coupling is taken to add to the polaron's mass as α = 2.20 would in a round band. By direction and band, the masses run from about 0.34 to 4.5 or more, so one mass stands for them only roughly."]}, "run_times": {"this_property": ["r²SCAN+rVV10 finite-difference Γ-point phonons with their ground state (14 atoms, 32 k-points): 69 s on 16 vCPUs (AMD EPYC).", "r²SCAN DFPT permittivity and Born charges with their ground state (14 atoms, 32 k-points, further k-points of its own for the field's response): 63 s on 16 vCPUs (AMD EPYC).", "r²SCAN+rVV10 single point with band energies, 5 runs (14 atoms, 24 k-points): from 7 s (bands at 17 k-points) to 23 s (bands at 99 k-points) on 16 vCPUs (AMD EPYC), summing to 61 s.", "r²SCAN+rVV10 single point with band energies (14 atoms, 24 k-points, bands at 1 k-point): 15 s on 4 vCPUs (AMD EPYC).", "Together these used 52 vCPU-minutes."]}}